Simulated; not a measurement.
{"material": "amorphous Ti₃₆Ge₃₁Hf₂₆La₇ oxide", "nominal_atomic_percent": {"Ge": 10.46, "Hf": 8.77, "La": 2.36, "O": 66.27, "Ti": 12.14}, "how_its_cells_were_made": "The learned potential PET-MAD-S 1.6 cooled 6 melts of about 100 atoms (starting temperature 3700 to 4200 K) at 81 to 93 K/ps, with its pressure corrected to DFT's, to 45% of their starting temperature, and then to 300 K in a few ps. VASP, in r²SCAN+rVV10 without spin, then relaxed each glass's atoms and volume at 0 K. Springs kept the hot anions from pairing. So fast a quench leaves more disorder than a real glass has, and the composition may really crystallise or unmix.", "cells": 6, "density": {"method": "The volume that VASP's r²SCAN+rVV10 gave after the learned potential's quench.", "known_error": "It was 4% from the measured density (root mean square) in 45 oxide glasses and dense films.", "g_per_cm3": 5.61}, "thermal_conductivity": {"method": "Calculated by the harmonic theory of Allen and Feldman, in r²SCAN+rVV10 without spin, by our plane-wave PAW DFT code. That relaxed each cell's atoms again at its volume, to 0.003 eV/Å, and found its force constants by perturbation theory, at 500 eV and Γ. They were interpolated to 4×4×4 wavevectors, with the long-ranged forces of the Born charges. A mode's diffusivity sums its couplings to the others by the heat flux, and we gave that sum's delta function a Gaussian's standard deviation of 1.1 to 1.2 meV, which is four spacings of the lower half of the modes. The modes have Bose–Einstein statistics, and the structure is frozen at every temperature. Anharmonicity, the long free paths of sound waves, any electrons' heat and a film's interfaces are left out.", "known_error": "It usually reads low, and it failed its check on films. For about 55 bulk oxide glasses at room temperature, it gave a median 0.8 of the measured value, and 0.65 to 1.1 for eight in ten. About a quarter of those were measured as diffusivities, which we multiplied by our own heat capacities. For 19 oxide and nitride films the median was 0.8 too, but that range was 0.5 to 1.6, and it predicted the changes between one laboratory's films no better than assuming none. In–Zn and In–Ga–Zn oxides read 0.45 to 0.75, and no oxide of Hf or Zr could be checked. Other temperatures are nearly unchecked, and the cold values can be much lower still, as Si₃N₄'s was at 100 K.", "numerical_tests": "In tests on three to fourteen oxide cells each, other k-points, a higher cutoff or HSE06 moved the value at 300 K by under 2%. Twice the atoms moved Al₂O₃'s by 2%, and SiO₂'s by −1 ± 8%. VASP's force constants, with our own sum, agreed within 3% in two cells.", "cautions": ["Some of these results are doubtful; see the notes after them."], "at_300_k_w_per_m_k": 0.774, "its_standard_error_over_the_cells": 0.01, "by_cell_at_300_k_w_per_m_k": {"1": 0.78, "2": 0.729, "3": 0.776, "4": 0.768, "5": 0.777, "6": 0.813}, "thermal_diffusivity_at_300_k_mm2_per_s": 0.325, "by_temperature_w_per_m_k": {"100 K": 0.379, "150 K": 0.526, "200 K": 0.635, "250 K": 0.715, "300 K": 0.774, "400 K": 0.851, "500 K": 0.895, "600 K": 0.923}, "notes_on_the_results": {"cautions": ["In cell 5, some interpolated modes away from Γ are imaginary, and are left out."]}}, "minimum_thermal_conductivity": {"method": "Cahill and Pohl's formula, for comparison, with the speeds of sound from Voigt's averages of VASP's r²SCAN+rVV10 elastic constants. For those a learned potential proposed how the ions follow a strain.", "known_error": "For about 75 oxides and nitrides, the value at 300 K was a median 1.0 times the measured one, and 0.7 to 1.6 for eight in ten. Such cells' Young's moduli average about a fifth under the measured ones, so the speeds are probably a tenth low.", "longitudinal_and_transverse_speeds_km_per_s": [4.96, 2.63], "at_300_k_w_per_m_k": 0.94, "at_high_temperature_w_per_m_k": 1.0}, "thermodynamics": {"method": "Our harmonic sums over the same r²SCAN+rVV10 modes of our DFT code, at constant volume.", "known_error": "They weren't checked against measurements. They leave out anharmonicity, expansion, the glass transition and the configurational entropy.", "heat_capacity_j_per_g_k": {"100 K": 0.171, "150 K": 0.26, "200 K": 0.33, "250 K": 0.384, "300 K": 0.424, "400 K": 0.477, "500 K": 0.509, "600 K": 0.528}, "vibrational_entropy_at_300_k_j_per_k_and_mole_of_atoms": 18.9, "zero_point_energy_mev_per_atom": 73.3}, "vibrations": {"method": "Our sums over the same harmonic r²SCAN+rVV10 modes and Allen–Feldman diffusivities of our DFT code, with the cells pooled. A participation ratio is 1 where all atoms share a mode's energy equally.", "known_error": "They weren't checked against measurements. In four cells of various glasses, VASP's wavenumbers agreed within about 5 cm⁻¹ (root mean square). So small a cell describes the lowest band poorly, and overstates a localised mode's participation ratio.", "columns": ["per cent of the modes", "their mean diffusivity in mm²/s", "per cent of the conductivity at 300 K", "their mean participation ratio at Γ", "per cent of the infrared intensity at Γ, by the Born charges of every cell"], "by_wavenumber_per_cm": {"0 to 100": [8.3, 0.569, 19.8, 0.22, 0.8], "100 to 200": [17.1, 0.363, 25.0, 0.36, 4.2], "200 to 300": [17.0, 0.304, 19.4, 0.42, 11.5], "300 to 400": [14.2, 0.273, 13.0, 0.38, 15.3], "400 to 500": [12.4, 0.239, 8.6, 0.32, 18.8], "500 to 600": [9.8, 0.245, 5.9, 0.27, 17.7], "600 to 700": [6.6, 0.276, 3.6, 0.23, 11.1], "700 to 800": [6.5, 0.268, 2.8, 0.2, 11.0], "800 to 900": [5.6, 0.213, 1.5, 0.15, 6.5], "900 to 1000": [2.3, 0.175, 0.4, 0.07, 2.8]}}, "dielectric_response": {"method": "Perturbation theory in r²SCAN+rVV10 by our DFT code, on a shifted 2×2×2 mesh, with the ions' part from the harmonic modes at Γ. One soft mode can dominate that part in a cell, so these are medians over every cell.", "known_error": "These weren't themselves checked against measurements. In 356 oxide cells both constants were a median 2% above those of a method in VASP, whose static constant erred by about 25% against measured oxides. That one was 1.6 to 1.8 times too high for five of nine films with much La or Zr, and only 0.4 to 0.6 of the four highest measured constants, those of Nb₂O₅, SrTa₂O₆, LaLuO₃ and a bismuth borate.", "electronic_dielectric_constant": 4.17, "static_dielectric_constant": 18.5, "mean_born_charges_e": {"Ge": 3.81, "Hf": 5.11, "La": 4.4, "O": -2.29, "Ti": 4.68}}, "run_times": ["r²SCAN+rVV10 relaxation, perturbation theory with a field and Allen–Feldman sums in our DFT code, 6 runs (98 to 104 atoms): 666 to 840 s each on 16 vCPUs (AMD EPYC)."]}